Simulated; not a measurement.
{"formula": "AlCrNbO6", "space_group": "P4_2nm", "property": "band gap", "method": {"name": "HSE06, without phonons or spin–orbit coupling", "program": "dft", "known_error": "In our tests on 44 magnetic insulators of 3d metals, HSE06 missed the measured gap, mostly an edge of absorption, by 0.7 eV on average, and was usually too wide."}, "notes": ["The least direct gap is taken within one spin.", "HSE06's band edges were sought on its k-mesh, at points where the ground state's bands lie at or near their edges, and where its own levels pointed to a narrower gap. So a place that symmetry doesn't fix is usually taken from those bands, and is only rough.", "HSE06 can hold up moments and open a false gap in a compound that is really a metal, as many with one d electron or a mixed valence are.", "Coordinates of k are in the reciprocal axes of the conventional cell.", "The remaining notes are on the crystal's structure and ground state.", "r²SCAN+U can choose the wrong magnetic order, or give one to a crystal that really has none."], "structure": {"cell": {"a": 4.517, "c": 8.835}, "sites": [["Al", "2a", 0, 0, 0], ["Cr", "2a", 0, 0, 0.3311], ["Nb", "2a", 0, 0, 0.6613], ["O", "4c", 0.1901, 0.1901, 0.1656], ["O", "4c", 0.2021, 0.2021, 0.8377], ["O", "4c", 0.2031, 0.2031, 0.4977]], "relaxed_in": "r²SCAN+U (U = 1 eV on Cr)", "starting_structure": "a calculated one from the Alexandria database"}, "values": {"band_gap_eV": 1.65, "gap_type": "indirect, but nearly direct", "valence_top_at": "Γ", "conduction_bottom_at": "near k = (0.25, 0, 0)", "least_direct_gap_eV": 1.66, "least_direct_gap_at": "Γ", "sizes_of_the_largest_moments_within_atomic_spheres_μB": {"Cr": 1.73}}, "ground_state": {"method": "r²SCAN+U", "program": "dft", "energy_above_hull_meV_per_atom": 71, "band_gap_eV": 0.41, "magnetic_order": "ferromagnetic"}, "notes_on_the_results": {"notes": ["Both edges belong to the majority spin."]}, "run_times": {"this_property": ["HSE06 single point with band energies (18 atoms, 75 k-points, bands at 5 k-points, spin-polarised): 43 s on 16 vCPUs (AMD EPYC)."]}}